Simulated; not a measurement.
{"formula": "Ca3Pd2Zn2", "space_group": "Pbcm", "property": "electric field gradients and quadrupole couplings", "method": {"name": "r²SCAN", "program": "our DFT code", "known_error": "In our tests on 74 crystals, 83 quadrupole couplings of various elements lay typically 10% from the measured ones, and within 25% four times in five, though small ones can be far off."}, "notes": ["The gradients are for atoms at rest. Vzz is the tensor's principal value of largest size. A coupling is the size of eQVzz/h, for the isotope's tabulated quadrupole moment Q (Stone, IAEA, INDC(NDS)-0833, 2021). A site's number counts its element's sites in the structure's order.", "The gradient at Pd is what is left of large parts that cancel. In our repeats of gradients over 0.3 × 10²¹ V/m² that passed our other checks, our DFT code's and VASP's sizes differed by over a quarter at 3 of 36 sites of Pd and 12 of 55 of Pt."], "caution": "Some of these results are doubtful; see the notes after them.", "values": {"sites": {"Ca1": {"Vzz_1e21_V_per_m2": 1.74, "asymmetry": 0.89, "isotope": "43Ca", "quadrupole_coupling_size_MHz": 1.71, "highest_NQR_line_MHz": 0.336}, "Ca2": {"Vzz_1e21_V_per_m2": 2.56, "asymmetry": 0.81, "isotope": "43Ca", "quadrupole_coupling_size_MHz": 2.53, "highest_NQR_line_MHz": 0.504}, "Pd": {"Vzz_1e21_V_per_m2": 8.66, "asymmetry": 0.98, "isotope": "105Pd", "quadrupole_coupling_size_MHz": 138, "highest_NQR_line_MHz": 36.7}, "Zn1": {"Vzz_1e21_V_per_m2": -4.82, "asymmetry": 0.41, "Vzz_axis": "at 19° to its shortest bond (to Pd)", "isotope": "67Zn", "quadrupole_coupling_size_MHz": 14.2, "highest_NQR_line_MHz": 4.13}, "Zn2": {"Vzz_1e21_V_per_m2": 6.38, "asymmetry": 0.99, "isotope": "67Zn", "quadrupole_coupling_size_MHz": 18.8, "highest_NQR_line_MHz": 4.99}}}, "structure": {"cell": {"a": 5.73, "b": 7.877, "c": 13.986}, "sites": [["Ca", "4d", 0.1288, 0.2476, 0.25], ["Ca", "8e", 0.3585, 0.6029, 0.0984], ["Pd", "8e", 0.137, 0.5334, 0.5925], ["Zn", "4c", 0.1254, 0.25, 0], ["Zn", "4d", 0.3519, 0.8997, 0.25]], "relaxed_in": "r²SCAN", "starting_structure": "a guess, made by putting other elements into another crystal's structure, and relaxing or resizing it with learned potentials"}, "ground_state": {"method": "r²SCAN", "program": "our DFT code", "energy_above_hull_meV_per_atom": 0, "magnetic_order": "none"}, "notes_on_the_results": {"notes": ["At Ca1, Ca2 and Pd, a coarser mesh of k-points may change the gradient by up to a quarter, or by 0.04 × 10²¹ V/m² where it is small.", "Where the asymmetry is near 1, Vzz's sign and axis say little."]}, "run_times": {"this_property": ["Our DFT code, r²SCAN single point with electric field gradients, 2 runs (28 atoms): 31 s (80 k-points) and 56 s (168 k-points) on 16 vCPUs (Intel Xeon)."]}}